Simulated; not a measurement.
{"formula": "CsSbF4", "space_group": "Pbam", "property": "point defect", "of": {"defect": "Sb on Cs's site", "site": ["Cs", "4g", 0.0914, 0.1155, 0]}, "method": {"name": "r²SCAN supercell at one k-point, searched from several starting structures in PBEsol, corrected for its size, and set against HSE06's band edges", "program": "VASP 6.6.1, with our DFT code for the band edges and the permittivity, and pydefect 0.10.1 for the correction"}, "notes": ["Charges from +4 to −4 were calculated, in a supercell of 96 atoms whose images lie 11.5 Å apart. There, at one mean-value k-point, away from Γ, VASP relaxed 37 defect structures with PBEsol, and then, with r²SCAN, the best at each charge that the defect held. A relaxation stops, often at its first step in the second functional, once it is predicted to gain under 4 meV more in the first or 8 meV in the second, and that gain is counted. One that runs out of steps may have up to 50 meV left. The size correction (after Kumagai and Oba) uses a static permittivity of 7.0 to 15.1 by axis.", "The remaining notes are on the crystal's structure and ground state.", "The gap of a halide in r²SCAN is typically 25 to 35% too narrow, by our tests."], "caution": "Some of these results are doubtful; see the notes after them.", "structure": {"cell": {"a": 9.619, "b": 15.702, "c": 6.342}, "sites": [["Cs", "4g", 0.0914, 0.1155, 0], ["Cs", "4h", 0.1384, 0.7624, 0.5], ["Sb", "4g", 0.0292, 0.3712, 0], ["Sb", "4h", 0.2129, 0.499, 0.5], ["F", "4g", 0.112, 0.7182, 0], ["F", "4h", 0.1627, 0.0966, 0.5], ["F", "8i", 0.1106, 0.2949, 0.2236], ["F", "8i", 0.1237, 0.5857, 0.2442], ["F", "8i", 0.1596, 0.9524, 0.2796]], "relaxed_in": "r²SCAN", "starting_structure": "a measured one from the Crystallography Open Database"}, "values": {"host_band_gap_eV": 5.84, "stable_charges": null, "transition_levels": [{"charges": "+3/+2", "above_valence_band_eV": 0.51, "below_conduction_band_eV": 5.33}, {"charges": "+2/0", "above_valence_band_eV": null, "below_conduction_band_eV": null}, {"charges": "0/-1", "above_valence_band_eV": null, "below_conduction_band_eV": null}, {"charges": "-1/-4", "above_valence_band_eV": 3.93, "below_conduction_band_eV": 1.91}], "formation_energy_with_fermi_level_at_valence_band_top_eV": {"+4": -4.32, "+3": -4.35, "+2": -3.84, "+1": -0.11, "0": null, "-1": 6.14, "-2": 10.11, "-3": 14.11, "-4": 17.95}, "formation_energy_with_fermi_level_in_mid_gap_eV": null, "growth_for_these_energies": {"favours_the_defect": "most", "chemical_potentials_from_elements_at_0_K_eV": {"Sb": 0.0, "Cs": -2.98}, "in_equilibrium_with": ["elemental Sb", "solid CsSb₂F₇ from the Materials Project"]}, "opposite_growth": {"chemical_potentials_from_elements_at_0_K_eV": {"Sb": -1.34, "Cs": -3.26}, "in_equilibrium_with": ["solid Cs₂SbF₅ from the Materials Project", "solid CsSbF₆ from the Materials Project"], "adds_to_formation_energy_eV": 1.06}, "unpaired_electrons": {"+3": 1, "+2": 0, "0": 0, "-1": 1, "-4": 0}}, "ground_state": {"method": "r²SCAN", "program": "our DFT code", "energy_above_hull_meV_per_atom": 0, "magnetic_order": "none"}, "notes_on_the_results": {"notes": ["From another starting structure this defect rearranged the whole cell, so a lower form exists, its energies are upper limits, and its levels may be wrong.", "Aligned by the mean electrostatic potential, HSE06's valence-band top lies 0.54 eV below r²SCAN's, and its conduction-band bottom 0.23 eV above r²SCAN's, whose gap is 5.07 eV with the supercell's settings. These values leave out spin–orbit coupling, which narrows the ground state's gap by 0.06 eV. Unless it is said below, a deep level stays put while those edges move, so its depth changes by that edge's shift.", "The level (−1/−4) takes more than one electron at once, but there the charge −2 lies 0.03 eV higher and −3 lies 0.09 eV higher, so near that a negative U isn't shown.", "At a charge of +3, with one unpaired electron and 40% of the atoms' spin on one Sb, it has 8 F at 1.98 to 3.22 Å, where Cs had 12 F at 3.16 to 3.28 Å (of which 4 F are now 3.53 to 3.91 Å away), and lies 0.6 Å off the site, and 3 F atoms have moved 1.2 to 1.5 Å off their sites. At a charge of +2, it has 7 F at 2.00 to 3.26 Å, where Cs had 12 F at 3.16 to 3.28 Å (of which 5 F are now 3.52 to 3.96 Å away), and lies 0.6 Å off the site, and 2 F atoms have moved 1.1 Å towards the defect's site. At a charge of −1, with one unpaired electron and 80% of the atoms' spin on one Sb, it has 5 F at 2.17 to 3.38 Å, where Cs had 12 F at 3.16 to 3.28 Å (of which 7 F are now 3.59 to 3.85 Å away), and lies 0.7 Å off the site, and 3 F atoms have moved 1.1 to 1.3 Å off their sites. At a charge of −4, it has 3 Sb at 2.82 to 3.22 Å and 3 F at 3.20 to 3.32 Å, where Cs had 12 F at 3.16 to 3.28 Å (of which 9 F are now 3.46 to 4.51 Å away), and lies 1.0 Å off the site, and one Sb atom has moved 1.7 Å towards the defect's site.", "At a charge of −2 it or the atoms near it can rearrange, but the best such structure that was found misses being stable by 0.03 eV where it comes nearest: it has 4 F at 2.10 to 3.34 Å, where Cs had 12 F at 3.16 to 3.28 Å (of which 8 F are now 3.47 to 3.95 Å away), and lies 0.8 Å off the site, and 2 F atoms have moved 0.9 to 1.0 Å away from the defect's site.", "The following capture's numbers are only for information, and aren't settled, since the energy of one of its two charges isn't. At a charge of −1 the defect can capture a hole from the valence-band top, which frees 3.22 eV. The atoms then move, by 20.8 amu^½ Å in mass-weighted distance, and give 1.94 eV to phonons, so the emission peaks at 1.28 eV. Of that relaxation, 0.45 eV is the correction for the cell's size, mostly for the ions' polarisation beyond it. The motion and its forces are only those within the cell. By the forces that set off that motion, the phonons' mean energy is 25 meV, and so the Huang–Rhys factor is 78. That makes the band 0.52 eV wide at half its height in the cold, and 0.77 eV at 300 K. The two states' parabolas cross 0.21 eV up, which is the classical barrier to capture without light. Any error in HSE06's gap passes into these energies. This capture is at the level (0/−1), 3.22 eV above the valence-band top and 2.62 eV below the conduction-band bottom. That isn't among the levels above, since the state at a charge of 0 misses being stable by 0.11 eV where it comes nearest. In that state, it has 7 F at 2.15 to 3.41 Å, where Cs had 12 F at 3.16 to 3.28 Å (of which 5 F are now 3.50 to 4.39 Å away), and lies 1.1 Å off the site, and one F atom has moved 1.2 Å away from the defect's site.", "At a charge of −4 at least one starting structure didn't settle, or rearranged the whole cell, and is left out. It didn't settle on every site, so a lower one may have been missed. Not every starting structure settled in the search for a distortion that traps an electron at a charge of +4, so a lower state at a charge of +3 may have been missed.", "The closed shell at a charge of 0 came out unstable beside a stable open one, from whose structure it wasn't started. So a lower form or spin of it may have been missed, and its energy and levels aren't settled. That charge may be the lowest in mid-gap, so the energy there isn't settled.", "These numbers aren't settled, and are only for information. The charges that came out stable are +3, +2, −1 and −4. With the Fermi level at the valence-band top, the formation energy came out at 2.92 eV at a charge of 0. Counted from the valence-band top, the runs put the level (+2/−1) at 3.33 eV. In mid-gap the formation energy came out at 2.00 eV.", "F₂ is taken as no richer than at 1000 K and 1 bar, and all else is at 0 K. With the Fermi level less than 1.92 eV above the valence-band top, or less than 1.35 eV below the conduction-band bottom, its energy is below zero, so it would form until it had pushed the Fermi level back.", "At a charge of +4, where it isn't stable, the last carriers may be the band's own, which only so small a cell holds near the defect. The level (+3/+2) lies inside r²SCAN's own valence band, and would leave the gap if it moved with that edge to HSE06's. By this method, the last hole at a charge of +3 is bound hardly more deeply, if at all, than one that traps itself in the perfect crystal, which gains 1.67 eV with its self-interaction avoided. So it may belong or pass to the host, and that charge may not be stable. By this method, the last electron at a charge of −4 is bound hardly more deeply, if at all, than one that traps itself in the perfect crystal, which gains 1.92 eV with its self-interaction avoided. So it may belong or pass to the host, and that charge may not be stable. Only the nearest neighbours are listed, so longer bonds may be left out. HSE06 often makes so wide a gap too narrow, by a few tenths of an eV or, in the widest, by over 2 eV, so levels may lie further from one edge or both than is given, and one just inside the true gap may be missed. The edges' error also passes into the formation energies of charged states, and of those with a shallow or localised carrier."], "on_the_method": {"known_error": "This sort of defect wasn't checked systematically, but donors' levels deeper than 0.1 eV were 0.4 eV from measured ones on average, and anion vacancies' 0.6 eV; formation energies were 0.5 eV off for Schottky and Frenkel pairs, nearly all in halides, and a like calculation of neutral oxygen vacancies was 0.8 eV off."}}, "run_times": {"this_property": ["Our DFT code, r²SCAN single point (48 atoms, 12 k-points): 34 s on 4 vCPUs (Intel Xeon).", "Our DFT code, HSE06 single point with band energies (48 atoms, 6 k-points, bands at 3 k-points): 5.5 min on 32 vCPUs (Intel Xeon).", "Our DFT code, r²SCAN single point with band energies (48 atoms, 30 k-points, bands at 4 k-points): 24 s on 16 vCPUs (Intel Xeon).", "Our DFT code, r²SCAN DFPT Γ-point phonons, permittivity and Born charges with their ground state (48 atoms, 12 k-points, further k-points of its own for the field's response): 5.9 min on 16 vCPUs (Intel Xeon).", "pydefect, finite-size charge corrections, 40 runs: 2 to 4 s each on 4 vCPUs, summing to 91 s.", "Its runs, timed or not, include those on the perfect crystal, and any on an element, but not those behind its hull of competing phases."]}}